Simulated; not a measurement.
{"formula": "BaIrIn5", "space_group": "P4/mmm", "property": "orbital make-up of the electronic states", "method": {"name": "r²SCAN, with Löwdin's projections of the states", "program": "our DFT code", "known_error": "In our tests on 61 crystals, our DFT code and VASP agreed within 0.05 eV on a centre and 1 point on a share nine times in ten, but another choice of orbitals often changes a share by 10 to 60% of itself, and typically moves a centre by 0.1 eV, or by 0.3 for an early metal's d and 0.7 for a metal's p."}, "notes": ["Our DFT code projects the states on free atoms' orbitals, made orthogonal by Löwdin's method, and our own script averages over energy, so counts and shares are approximate.", "A shell's centre is the mean energy of the middle 80% of its filled states, over all its element's atoms, and its marks are the means around their 10% and 90% points. Its count includes its share of the bonds, so a formally empty shell has one too.", "Energies are from the Fermi level, and states are counted down to −12 eV, or −17 for Ba 5p, In 5s and In 5p. A shell may have gaps between its marks, so its centre is a mean and needn't be a level. Weight in a distant band can pull a mark far out, and the centre too.", "Densities of states are of both spins, and are converged to about 5%, except beside narrow peaks and in dips. Those at the Fermi level are averaged over about 0.1 eV, so beside a steep edge they take in its tail.", "The rest of the states lies in shells that aren't named, such as most elements' outer s, or in no orbital, as between the atoms. Most metals' empty p shells aren't projected on, so their neighbours' counts and shares take in part of that weight.", "The empty d shell of Ba is projected on for the shares, and not for the counts.", "The d shell of Ba is wide enough to take in part of the neighbours' states, so its weight at the Fermi level can be too high.", "These states are calculated without spin–orbit coupling, which would split Ba 5p, In 5p and Ir 5d."], "values": {"filled_shells": {"Ba 5p": {"electrons_per_atom": 5.9, "centre_eV": -13.16, "lower_mark_eV": -13.5, "upper_mark_eV": -11.3}, "Ir 5d": {"electrons_per_atom": 8.2, "centre_eV": -2.32, "lower_mark_eV": -4.1, "upper_mark_eV": -1.0}, "In 5s": {"electrons_per_atom": 1.3, "centre_eV": -5.17, "lower_mark_eV": -7.8, "upper_mark_eV": -2.0}, "In 5p": {"electrons_per_atom": 2.0, "centre_eV": -2.72, "lower_mark_eV": -7.6, "upper_mark_eV": -0.5}}, "states_at_the_fermi_level_per_eV_per_atom": 0.32, "mean_states_per_eV_per_atom_in_ranges_from_the_fermi_level": {"−1.5 to 0 eV": 0.61, "−0.3 to 0 eV": 0.36, "0 to 0.3 eV": 0.34, "0 to 1.5 eV": 0.41}, "shares_at_the_fermi_level_percent": {"In 5p": 55, "Ba 5d": 18, "Ir 5d": 15, "In 5s": 9, "the rest": 4}, "states_at_the_fermi_level_per_eV_per_atom_of_its_element": {"Ba 5d": 0.39, "Ir 5d": 0.32, "In 5s": 0.039, "In 5p": 0.24}}, "structure": {"cell": {"a": 4.803, "c": 7.864}, "sites": [["Ba", "1a", 0, 0, 0], ["Ir", "1b", 0, 0, 0.5], ["In", "1c", 0.5, 0.5, 0], ["In", "4i", 0, 0.5, 0.3139]], "relaxed_in": "r²SCAN", "starting_structure": "a calculated one from the Alexandria database"}, "ground_state": {"method": "r²SCAN", "program": "our DFT code", "energy_above_hull_meV_per_atom": 93, "magnetic_order": "none"}, "notes_on_the_results": {"notes": ["Within 1.5 eV of the Fermi level the density of states, per eV and atom and averaged over about 0.1 eV, is highest (0.82) at −1.00 eV. It stays above half of that from −1.58 to −0.23 eV, which reaches beyond those 1.5 eV. Within 1.5 eV of the Fermi level it is lowest (0.32) at the Fermi level."]}, "run_times": {"this_property": ["Our DFT code, r²SCAN single point with density of states, 2 runs (7 atoms, 320 k-points, 1,764-point k-mesh for the density of states): 8 to 18 s each on 16 vCPUs.", "Of these, the runs added for the analysis of the shells (methods run: r²SCAN) used 2.1 vCPU-minutes.", "Of these, the runs added for the analysis of the Fermi level (methods run: r²SCAN) used 4.8 vCPU-minutes.", "A calculation may also rest on runs that weren't added for it."]}}